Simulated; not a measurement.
{"formula": "NiGe", "space_group": "P6_3/mmc", "property": "phonon spectrum", "method": {"name": "harmonic phonons by finite displacements in r²SCAN", "program": "The DFT code for the forces and phonopy 4.13 for the interpolation, with our own scripts for the force constants and sums", "known_error": "In our tests on crystals that r²SCAN makes metals without moments, the entropy at 298 K was typically 2% from the measured one and at worst 13% too low (13 crystals), the highest optical frequency at Γ, without any longitudinal shift, typically 4% and at worst 14% (14), and the zone's boundary wasn't tested."}, "notes": ["The force constants are from frozen waves at 12 distinct wavevectors, on a superlattice that is at least 14 Å across. The softest waves were calculated again with more k-points.", "The electrons are smeared by 0.15 eV, which weakens any anomaly that comes from the Fermi surface.", "The sums over the modes are given whether or not the crystal survives to each temperature, and leave out anharmonicity, thermal expansion and the electrons' part.", "The k-points can move a metal's low modes far: in our tests a denser mesh raised one by half in one metal, and made a large imaginary one real in another.", "An instability that the Fermi surface causes between the calculated wavevectors could be missed, as could a weak one to a uniform strain.", "The Debye temperature is that of a Debye spectrum with the same mean frequency, and can lie far from the usual one, which rests on the sound waves.", "The dispersion's lines are in the reciprocal axes of the conventional cell, and run from Γ up to the wave that doubles the primitive cell. A point with * is interpolated, which is least sure for the lowest branches, and can make a real mode imaginary."], "caution": "Some of these results are doubtful; see the notes after them.", "structure": {"cell": {"a": 3.609, "c": 4.879}, "sites": [["Ni", "2a", 0, 0, 0], ["Ge", "2c", "1/3", "2/3", 0.25]], "relaxed_in": "r²SCAN", "starting_structure": "a calculated one from the Alexandria database"}, "values": {"has_imaginary_modes": null, "highest_frequency_cm-1": 324, "optical_frequencies_at_gamma_cm-1": [170, 170, 173, 176, 176, 195, 250, 250, 321], "frequencies_at_zone_boundary_cm-1": {"M": [5, 80, 153, 157, 162, 170, 180, 210, 211, 226, 247, 324], "L": [98, 98, 116, 116, 169, 169, 224, 224, 227, 227, 263, 263], "A": [107, 107, 107, 107, 141, 141, 227, 227, 227, 227, 262, 262]}, "dispersion_cm-1": {"(ζ, 0, 0)": {"ζ = 0": [0, 0, 0, 170, 170, 173, 176, 176, 195, 250, 250, 321], "ζ = 1/8*": [24, 46, 66, 142, 170, 176, 176, 192, 197, 249, 250, 322], "ζ = 1/4": [50, 80, 111, 122, 171, 176, 178, 187, 216, 243, 250, 324], "ζ = 3/8*": [50, 72, 130, 152, 171, 177, 179, 188, 224, 230, 248, 324], "ζ = 1/2": [5, 80, 153, 157, 162, 170, 180, 210, 211, 226, 247, 324]}, "(ζ, ζ, 0)": {"ζ = 0": [0, 0, 0, 170, 170, 173, 176, 176, 195, 250, 250, 321], "ζ = 1/6*": [60, 94, 96, 131, 165, 170, 186, 193, 218, 241, 249, 324], "ζ = 1/4": [65, 90, 105, 143, 163, 163, 197, 207, 221, 233, 245, 323], "ζ = 1/3*": [80, 80, 121, 121, 160, 165, 211, 211, 212, 239, 239, 322], "ζ = 1/2": [5, 80, 153, 157, 162, 170, 180, 210, 211, 226, 247, 324]}, "(0, 0, ζ)": {"ζ = 0": [0, 0, 0, 170, 170, 173, 176, 176, 195, 250, 250, 321], "ζ = 1/8*": [30, 30, 49, 158, 158, 171, 187, 187, 198, 249, 249, 317], "ζ = 1/4": [59, 59, 92, 143, 143, 164, 201, 201, 210, 244, 244, 306], "ζ = 3/8*": [85, 85, 122, 126, 126, 154, 215, 215, 233, 237, 237, 287], "ζ = 1/2": [107, 107, 107, 107, 141, 141, 227, 227, 227, 227, 262, 262]}}, "density_of_states": {"bin_width_cm-1": 20, "percent_of_modes": [0, 1, 3, 6, 8, 6, 5, 7, 13, 9, 11, 11, 12, 2, 2, 3, 2]}, "mean_frequency_cm-1": 179, "mean_frequency_by_element_cm-1": {"Ni": 195, "Ge": 162}, "debye_temperature_of_the_mean_frequency_K": 343, "widest_gap_cm-1": 0, "zero_point_energy_meV_per_atom": 33.2, "vibrational_free_energy_meV_per_atom": {"50 K": 33, "100 K": 29, "200 K": 12, "298 K": -16, "600 K": -145, "1000 K": -375}, "vibrational_entropy_J_per_K_mol_atoms": {"50 K": 2.9, "100 K": 10.1, "200 K": 22.9, "298 K": 31.9, "600 K": 48.7, "1000 K": 61.3}, "isochoric_heat_capacity_J_per_K_mol_atoms": {"50 K": 6.1, "100 K": 14.9, "200 K": 21.5, "298 K": 23.3, "600 K": 24.5, "1000 K": 24.8}, "isochoric_specific_heat_at_298_K_J_per_g_K": 0.354, "mean_on_site_force_constant_N_per_m": {"Ni": 150, "Ge": 128}, "rms_displacement_along_one_axis_at_298_K_Å": null, "rms_displacement_along_one_axis_at_0_K_Å": null, "rms_displacement_by_axis_at_298_K_Å": null}, "ground_state": {"method": "r²SCAN", "program": "dft", "energy_above_hull_meV_per_atom": 28, "magnetic_order": "none"}, "notes_on_the_results": {"notes": ["The mode of 5 cm⁻¹ at M is within the calculation's noise of zero, and so might be imaginary.", "The zone's boundary is listed only where a wave doubles the cell. The softest mode there has 61% of its kinetic energy on Ge and 39% on Ni. Ge moves furthest.", "The spectrum has no gap wider than 6 cm⁻¹.", "A mode at Γ or on the zone's boundary is too soft, beside the calculation's noise, to be sure of its frequency or that it's real, so the displacements are unsettled and may be far off, and the sums at 50 to 200 K are less sure than the rest.", "The remaining notes are on the crystal's structure and ground state.", "The crystal lies 28 meV per atom above another structure of this formula, a measured one (COD 9008935) in space group Pnma."]}, "run_times": {"this_property": ["r²SCAN single point, 2 runs (4 atoms): 9 s (3,072 k-points) and 20 s (6,912 k-points) on 4 vCPUs (AMD EPYC).", "r²SCAN single point, 32 runs: from 15 s (4 atoms, 3,072 k-points) to 1.7 min (16 atoms, 768 k-points) on 16 vCPUs (AMD EPYC), summing to 37 min.", "phonopy, phonon spectrum and thermal properties from given force constants (4 atoms): 1 s on 4 vCPUs (Intel Xeon).", "phonopy, phonon density of states from given force constants (4 atoms): 2 s on 4 vCPUs (Intel Xeon).", "phonopy, phonon dispersion from given force constants (4 atoms): 2 s on 4 vCPUs (Intel Xeon).", "Together these used 10 vCPU-hours."]}}